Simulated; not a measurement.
{"formula": "Rh3InC", "space_group": "Pm-3m", "property": "plasma frequency and Fermi velocity", "method": {"name": "r²SCAN", "program": "The DFT code and BoltzTraP2 26.3.1", "known_error": "In our tests on 28 metals, its plasma frequencies missed the measured ones by 13% in the median and were mostly too high, most of all in the magnets Fe and FeSn, at 1.7 and 2.6 times the measured."}, "notes": ["BoltzTraP2 interpolated the bands from 140 irreducible k-points. The sums over the Fermi surface are at 300 K, without spin–orbit coupling. The plasma frequency is Drude's, unscreened. All electrons are taken to have one mean free path λ, which isn't calculated. Correlations that make electrons heavier are left out."], "caution": "Some of these results are doubtful; see the notes after them.", "values": {"plasma_frequency_eV": 1.1, "rms_fermi_velocity_1e5_m_per_s": 1.94, "resistivity_times_mean_free_path_1e-16_ohm_m2": 94.2}, "structure": {"cell": {"a": 4.083}, "sites": [["Rh", "3c", 0, 0.5, 0.5], ["In", "1a", 0, 0, 0], ["C", "1b", 0.5, 0.5, 0.5]], "relaxed_in": "r²SCAN", "starting_structure": "a calculated one from the Open Quantum Materials Database"}, "ground_state": {"method": "r²SCAN", "program": "dft", "energy_above_hull_meV_per_atom": 32, "magnetic_order": "none"}, "notes_on_the_results": {"notes": ["On their own k-mesh, these sums have 0.17 states per eV and atom at the Fermi level.", "In this method it has few carriers, whose number rests on a slight overlap of the bands, so these figures are only rough.", "The remaining notes are on the crystal's structure and ground state.", "The ground state's bands, in r²SCAN, touch or overlap only slightly, and that functional can close a real gap."]}, "run_times": {"this_property": ["r²SCAN single point with band energies, 3 runs (5 atoms, 686 k-points): from 6 s (bands at 55 k-points) to 14 s (bands at 320 k-points) on 4 vCPUs (AMD EPYC), summing to 30 s.", "BoltzTraP2, band interpolation and Boltzmann transport, 2 runs (5 atoms, 4 bands): 3 s (55 irreducible k-points) and 4 s (140 irreducible k-points) on 4 vCPUs (AMD EPYC).", "Together these used 2.5 vCPU-minutes."]}}